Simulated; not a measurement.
{"formula": "Ta5MoMn4", "space_group": "P4/mmm", "property": "plasma frequency and Fermi velocity", "method": {"name": "r²SCAN", "program": "The DFT code and BoltzTraP2 26.3.1", "known_error": "In our tests on 28 metals, its plasma frequencies missed the measured ones by 13% in the median and were mostly too high, most of all in the magnets Fe and FeSn, at 1.7 and 2.6 times the measured."}, "notes": ["BoltzTraP2 interpolated the bands from 891 irreducible k-points. The sums over the Fermi surface are at 300 K, without spin–orbit coupling. The plasma frequency is Drude's, unscreened. All electrons are taken to have one mean free path λ, which isn't calculated. Correlations that make electrons heavier are left out."], "values": {"plasma_frequency_eV": 4.29, "rms_fermi_velocity_1e5_m_per_s": 4.19, "resistivity_times_mean_free_path_1e-16_ohm_m2": 14.1, "lowest_plasma_frequency_eV": 3.52, "highest_plasma_frequency_eV": 4.63, "resistivity_times_mean_free_path_along_best_axis_1e-16_ohm_m2": 12.0, "resistivity_times_mean_free_path_along_worst_axis_1e-16_ohm_m2": 22.3}, "structure": {"cell": {"a": 3.079, "c": 15.462}, "sites": [["Ta", "1a", 0, 0, 0], ["Ta", "2g", 0, 0, 0.1961], ["Ta", "2g", 0, 0, 0.3928], ["Mo", "1d", 0.5, 0.5, 0.5], ["Mn", "2h", 0.5, 0.5, 0.0978], ["Mn", "2h", 0.5, 0.5, 0.2933]], "relaxed_in": "r²SCAN", "starting_structure": "a calculated one from the Alexandria database"}, "ground_state": {"method": "r²SCAN", "program": "dft", "energy_above_hull_meV_per_atom": 37, "magnetic_order": "none"}, "notes_on_the_results": {"notes": ["The plasma frequency is 4.63 eV in the ab plane and 3.52 along c, with a root mean square of 4.29. On their own k-mesh, these sums have 0.59 states per eV and atom at the Fermi level.", "The resistivity times λ is 12.0 × 10⁻¹⁶ Ω m² in the ab plane and 22.3 along c, with a harmonic mean of 14.1."]}, "run_times": {"this_property": ["r²SCAN single point with band energies (10 atoms, 324 k-points, bands at 63 k-points): 17 s on 4 vCPUs (AMD EPYC).", "r²SCAN single point with band energies, 7 runs (10 atoms, 324 k-points): from 8 s (bands at 144 k-points) to 19 s (bands at 320 k-points) on 16 vCPUs (AMD EPYC), summing to 94 s.", "BoltzTraP2, band interpolation and Boltzmann transport, 4 runs (10 atoms): from 6 s (7 bands, 63 irreducible k-points) to 15 s (8 bands, 891 irreducible k-points) on 4 vCPUs (AMD EPYC), summing to 39 s.", "Together these used 29 vCPU-minutes."]}}